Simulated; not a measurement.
{"formula": "Na2Zn3(SeO3)4", "space_group": "C2/c", "property": "relaxed structure and ground state", "method": {"name": "PBE", "program": "dft", "in_general": "The crystal is relaxed with density functional theory in a plane-wave PAW code, using PBE, a GGA functional, with spin. DFT starts from a learned potential's guess (PET-MAD or PET-OMat) where that lies near the starting structure, and from the starting structure too where the guess goes far. A few collinear magnetic orders are tried wherever a moment survives, and the relaxation keeps the starting symmetry unless such an order lowers it. All this is at 0 K, for perfectly ordered crystals, without zero-point energy, spin–orbit coupling, a Hubbard U or long-range dispersion forces."}, "values": {"volume_Å3_per_atom": 15.33, "density_g_per_cm3": 3.87, "formation_energy_eV_per_atom": -1.195, "band_gap_eV": 3.66, "least_direct_gap_eV": 3.67, "magnetic_order": "none"}, "structure": {"cell": {"a": 12.704, "b": 6.78, "c": 14.946, "beta": 89.99}, "sites": [["Na", "8f", 0.1278, 0.1352, 0.4659], ["Zn", "4e", 0, 0.2412, 0.25], ["Zn", "8f", 0.0117, 0.3066, 0.8694], ["Se", "8f", 0.1365, 0.3308, 0.0685], ["Se", "8f", 0.1771, 0.0942, 0.7333], ["O", "8f", 0.0325, 0.4122, 0.1418], ["O", "8f", 0.0617, 0.212, 0.9881], ["O", "8f", 0.0956, 0.0935, 0.6405], ["O", "8f", 0.1337, 0.2993, 0.7898], ["O", "8f", 0.1252, 0.1009, 0.2954], ["O", "8f", 0.1777, 0.458, 0.5223]], "relaxed_in": "PBE", "starting_structure": "a measured one from the Crystallography Open Database", "before_relaxation": {"space_group": "C2/c", "cell": {"a": 12.141, "b": 6.731, "c": 14.552, "beta": 90.17}, "sites": [["Na", "8f", 0.1274, 0.1345, 0.463], ["Zn", "4e", 0, 0.2201, 0.25], ["Zn", "8f", 0.005, 0.3173, 0.8678], ["Se", "8f", 0.1392, 0.3296, 0.0681], ["Se", "8f", 0.1821, 0.1061, 0.7315], ["O", "8f", 0.0286, 0.393, 0.1397], ["O", "8f", 0.0703, 0.2133, 0.9828], ["O", "8f", 0.1, 0.0855, 0.6373], ["O", "8f", 0.1248, 0.3113, 0.7776], ["O", "8f", 0.1312, 0.0825, 0.2971], ["O", "8f", 0.1694, 0.4487, 0.5275]]}}, "measured": ["Measured at 293 K: a = 12.141 Å, b = 6.731 Å, c = 14.552 Å and β = 90.17° (Lü et al., Journal of Solid State Chemistry, 2016; COD 1560651). The relaxed volume is 8.2% larger. In the measured cell, the relaxed fractional coordinates put every atom within 0.23 Å of its measured place."], "notes_on_the_results": {"notes": ["Relaxed Na₂Zn₃(SeO₃)₄: space group C2/c, 42 atoms in the primitive cell, 15.33 Å³ per atom, 3.87 g/cm³", "Neighbours: Na has 7 O (6 at 2.43 to 2.66 and 1 at 3.20 Å) [1 more O at 3.60 Å]. Zn1 and Zn2 have 4 O at 1.95 to 2.03 Å [ZnO₄ tetrahedron, angles 93 to 122°]. Se1 and Se2 have 3 O at 1.67 to 1.80 Å [SeO₃ trigonal pyramid]. O1 has 1 Se at 1.80 Å, 2 Zn at 1.99 and 2.03 Å and 1 Na at 3.20 Å. O2 has 1 Se at 1.73 Å, 1 Zn at 1.99 Å (Se–O–Zn 130°) and 2 Na at 2.52 and 2.56 Å. O3 and O5 have 1 Se at 1.73 to 1.75 Å, 1 Zn at 1.97 to 1.99 Å (Se–O–Zn 118 to 119°) and 1 Na at 2.56 to 2.66 Å. O4 has 1 Se at 1.72 Å and 1 Zn at 1.95 Å (Se–O–Zn 125°). O6 has 1 Se at 1.67 Å and 2 Na at 2.43 and 2.56 Å. The shortest Na–Zn distance is 3.25 Å, Na–Se 3.51 Å, Zn–Zn 3.55 Å and Na–Na 3.62 Å.", "Formation energy: −1.195 eV per atom, from bcc Na (space group Im-3m), hcp Zn (space group P6_3/mmc), trigonal Se (space group P3_121) and O₂ molecules.", "Magnetism: no moments survive from a start with parallel spins.", "Band gap (PBE): 3.66 eV, indirect, from the zone-boundary point k = (1, 0, 0) to a point near k = (0.87, 0, −0.3). At their nearest, the two edges' k-points lie 0.14 Å⁻¹ apart. The least direct gap is 3.67 eV, at a point near k = (0.93, 0, −0.14). Here k is in the reciprocal axes of the conventional cell."]}, "run_times": {"this_calculation": ["The learned potential PET-MAD, first guess at the structure, which DFT may not use (42 atoms): 13 s on 4 vCPUs (Intel Xeon).", "PBE single point (42 atoms, 16 k-points, spin-polarised): 52 s on 4 vCPUs (AMD EPYC).", "PBE single point (42 atoms, 72 k-points): 37 s on 16 vCPUs (Intel Xeon).", "PBE relaxation (42 atoms, 16 k-points, 9 steps): 24 s on 16 vCPUs (Intel Xeon).", "PBE single point with band energies, 3 runs (42 atoms, 16 k-points): from 14 s to 49 s (both of those: bands at 11 k-points) on 16 vCPUs (Intel Xeon), summing to 97 s.", "PBE single point with band energies (42 atoms, 16 k-points, bands at 5 k-points): 17 s on 4 vCPUs (AMD EPYC).", "Together these used 48 vCPU-minutes."]}}